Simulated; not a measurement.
{"formula": "TiSSe", "space_group": "P-3m1", "property": "random alloy", "of": {"alloy": "Ti(S1-xSex)2", "x": 0.5}, "method": {"name": "r²SCAN+rVV10 on a special quasirandom cell of 105 atoms, at 0 K and without the entropy of mixing", "program": "The DFT code, and icet 4.0 for the arrangement", "known_error": "We have no test on such alloys, and in our tests on eight alloys of two metals, the mixing energy missed the measured or fitted one by 17 meV per atom on average, and by 48 in Cu–Au."}, "notes": ["Those differ slightly, which adds to the error of any difference between the runs, and can by itself fail a check.", "Neither end member was found to have moments, and the cell was calculated without spin.", "The distances are means over each shared site's 3 nearest atoms."], "structure": {"cell": {"a": 3.476, "c": 5.958}, "sites": [["Ti", "1a", 0, 0, 0], [{"S": 0.5, "Se": 0.5}, "2d", "1/3", "2/3", 0.2457]], "relaxed_in": "r²SCAN+rVV10", "starting_structure": "one between the relaxed TiS2 and TiSe2, both begun in the structure of TiS2, which is a measured one from the Crystallography Open Database"}, "values": {"mixing_energy_meV_per_atom": 1.7, "interaction_parameter_eV_per_shared_site": 0.01, "formation_energy_eV_per_atom": -1.408, "density_g_per_cm3": 4.23, "volume_Å3_per_atom": 20.79, "volume_above_vegards_law_percent": 0.7, "mean_nearest_neighbour_distances_Å": {"Ti–S": 2.42, "Ti–Se": 2.55}}, "ground_state": {"method": "r²SCAN+rVV10", "program": "dft", "energy_above_hull_meV_per_atom": 5}, "notes_on_the_results": {"notes": ["The cell has no gap in r²SCAN+rVV10, so HSE06 wasn't run.", "By a learned potential, TiSe2 would distort in this structure and gain 1 meV per atom. Its energy and volume leave that out, while the alloy's cell was free to distort, so the mixing energy may be too low, and the departure from Vegard's law may be the distortion's.", "Among measured and predicted phases the hull is of TiSeS (P3m1), and lies 3 meV per atom below the end members in this structure, from which the mixing energy is taken.", "The mixing energy takes the end members on the cell's own k-points, and would be 1.4 meV per atom with them on their usual meshes. In our tests on small cells of metals, the k-points left errors of up to 4 meV per atom in the mixing energy.", "The structure is the supercell's average, in TiS2's symmetry, and the atoms lie up to 0.13 Å from its sites. A learned potential took the relaxation's first steps, and DFT finished it.", "The formation energy is relative to ω-Ti (lower in r²SCAN+rVV10 than its usual form), orthorhombic S₈ and trigonal Se.", "The crystal lies 5 meV per atom above another structure of this formula, one from the Materials Project in space group P3m1. That structure has a formation energy of −1.413 eV per atom and 20.7 Å³ per atom, and is listed with 3 atoms in its primitive cell. On its own mesh of k-points, that structure's gap is zero in r²SCAN+rVV10."]}, "run_times": {"this_property": ["r²SCAN+rVV10 single point, 14 runs: from 3 s (3 atoms, 288 k-points, light settings) to 26 s (3 atoms, 1,680 k-points) on 4 vCPUs, summing to 1.8 min.", "r²SCAN+rVV10 single point (105 atoms, 48 k-points): 5.2 min on 16 vCPUs (AMD EPYC).", "r²SCAN+rVV10 relaxation, 3 runs (3 atoms): from 5 s (375 k-points, 7 steps) to 13 s (648 k-points, 6 steps) on 4 vCPUs, summing to 23 s.", "r²SCAN+rVV10 relaxation, 2 runs: 16 s (3 atoms, 3,600 k-points, 6 steps) and 5.3 min (105 atoms, 2×2×2 k-mesh, 11 steps) on 16 vCPUs (AMD EPYC).", "r²SCAN+rVV10 single point with band energies, 6 runs (3 atoms): from 3 s (450 k-points, bands at 6 k-points) to 16 s (450 k-points, bands at 20 k-points) on 4 vCPUs, summing to 46 s.", "r²SCAN+rVV10 single point with band energies (3 atoms, 847 k-points, bands at 1,356 k-points): 10 s on 16 vCPUs (AMD EPYC).", "The learned potential PET-MAD, first guess at the structure, which DFT may not use (3 atoms): 11 s on 4 vCPUs (AMD EPYC).", "The learned potential PET-MAD, relaxations of the shaken end members, with the choice of their supercell (105 atoms): 1.8 min on 4 vCPUs (Intel Xeon).", "HSE06 single point with band energies, 2 runs (3 atoms, bands at 3 k-points): 10 s (35 k-points) and 12 s (288 k-points) on 16 vCPUs (AMD EPYC).", "HSE06 single point with band energies (3 atoms, 288 k-points, bands at 3 k-points): 42 s on 16 vCPUs (AMD EPYC).", "icet and the learned potential PET-MAD, search for a special quasirandom structure, and its relaxation to start DFT from (105 atoms): 62 s on 4 vCPUs (Intel Xeon).", "r²SCAN+rVV10+SOC single point with band energies (3 atoms, 35 k-points, bands at 3 k-points): 6 s on 4 vCPUs (AMD EPYC).", "Together these used 3.6 vCPU-hours.", "Its runs, timed or not, include those on its pure end members."]}}